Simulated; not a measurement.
{"formula": "BaRhNbO6", "space_group": "C2", "property": "magnetic ground state among collinear orders", "method": {"name": "r²SCAN", "program": "dft", "known_error": "On insulators without a U in our tests, it told rightly whether a magnet has a net moment or is an antiferromagnet in 124 of 135, missed measured ordered moments by 0.4 μB on average, and gave an order to 9 of 22 that really have none. Its competing phases and elements may have used any of our builds. Put on one zero, their energies agreed within 0.13 meV per atom in nine of ten, but about one magnetic run in fifty ended in another state."}, "notes": ["The moments are spins alone, and a site's is that within a sphere whose radius is about 0.4 of its atom's shortest bond. That holds only a third to three quarters of a 4d or 5d ion's spin.", "A label such as O5 counts that element's sites, in the structure's order."], "caution": "Some of these results are doubtful; see the notes after them.", "structure": {"cell": {"a": 12.403, "b": 9.027, "c": 5.328, "beta": 113.88}, "sites": [["Ba", "2a", 0, 0, 0], ["Ba", "2b", 0, 0.4251, 0.5], ["Rh", "4c", 0.2489, 0.2939, 0.2692], ["Nb", "4c", 0.2287, 0.6355, 0.2048], ["O", "4c", 0.1481, 0.4686, 0.2671], ["O", "4c", 0.1487, 0.2479, 0.8899], ["O", "4c", 0.1521, 0.6436, 0.8061], ["O", "4c", 0.1534, 0.7896, 0.3122], ["O", "4c", 0.154, 0.1698, 0.3922], ["O", "4c", 0.1611, 0.9494, 0.778]], "relaxed_in": "r²SCAN", "starting_structure": "a calculated one from the Alexandria database"}, "values": {"magnetic_order": "antiferromagnetic", "kind_of_order_is_decided_in_this_method": false, "net_moment_μB_per_formula_unit": 0.0, "site_moments_μB": {"Rh": [0.86, -0.86], "O5": [0.24, -0.24], "O3": [0.06, -0.06], "O2": [0.09, -0.09], "O4": [0.03, -0.03], "O6": [0.3, -0.3]}, "list_of_orders_from_another_structure_or_filling": [{"order": "spins opposed in none of the Rh–Rh pairs at 5.28 Å and all at 5.72 Å", "energy_meV_per_magnetic_atom": -0.1}, {"order": "parallel spins", "energy_meV_per_magnetic_atom": 0}, {"order": "spins opposed in 2/3 of the Rh–Rh pairs at 5.28 Å and none at 5.72 Å", "energy_meV_per_magnetic_atom": 15.2}, {"order": "the ground state's order (spins opposed in 1/3 of the Rh–Rh pairs at 5.28 Å and half at 5.72 Å)", "energy_meV_per_magnetic_atom": 16.5}]}, "ground_state": {"method": "r²SCAN", "program": "dft", "energy_above_hull_meV_per_atom": 109}, "notes_on_the_results": {"notes": ["The lowest orders lie so close that the rougher and the final runs rank them differently, so the kind of order isn't decided.", "By their coarse meshes of k-points, the list's energies can be several meV off.", "The runs in the list of orders had another structure, spin state or filling of the orbitals than the ground state, so their energies don't measure the coupling of its spins.", "The crystal's relaxation began in space group P312 with 9 atoms in the primitive cell, and didn't keep that symmetry.", "Spins are opposed in half of the Rh–Rh pairs at 5.13 Å and in none at 5.33 Å. The spins form (1 −1 0) layers 3.5 Å apart, two up and two down.", "This is the lowest state found from 14 collinear starts. The list's distances and energies, per Rh, are from rougher runs with fewer k-points, on the structure to which parallel spins first relaxed. With the two compared states relaxed and with the full k-points, this state lies 1.9 meV per Rh below parallel spins. The order that is lowest in the list ends 156 meV per Rh above this one. It seems to lack the change of structure that this one has. So that difference may be no coupling of the spins, and the pattern of the opposed spins is in doubt. The list leaves out further states, from +17.6 up. In the list, the states at −0.1, 0 and +16.5 are metals.", "This order ends lower than in the list, after a relaxation that strains the crystal by up to 1.6% and shifts atoms by up to 0.34 Å.", "Parallel spins gain 154 meV per Rh on leaving the crystal's symmetry, under which the electrons share a degenerate level's orbitals equally. That comes from filling some of those orbitals rather than others, together with the distortion, and mostly from the filling if the atoms hardly move. The comparison of the orders allows for it.", "Without a U, the gap in r²SCAN of a compound with moments on an open d shell can be several times too narrow.", "The ground state leaves out spin–orbit coupling, which is strong on Rh, and can change or remove the moments, and with them the order and any gap."]}}